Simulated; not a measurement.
{"formula": "TiPd6Au", "space_group": "P4/mmm", "property": "Mössbauer parameters", "of": {"nucleus": "197Au"}, "method": {"name": "r²SCAN", "program": "dft", "known_error": "Those of linear gold(I) were 11 to 38% too small, and those of square-planar gold(III) up to 1.9 mm/s off, most of all where the measured one is near zero."}, "notes": ["Spin–orbit coupling is left out, which can move the gradients at and beside Au. In our tests it moved some heavy elements' by next to nothing, and Bi's in Bi₂Se₃ by over half."], "values": {"sites": {"Au": {"isomer_shift_mm_per_s": null, "quadrupole_splitting_mm_per_s": 0.31, "Vzz_1e21_V_per_m2": 2.91, "asymmetry": 0, "Vzz_axis": "along c"}}}, "structure": {"cell": {"a": 5.597, "c": 3.874}, "sites": [["Ti", "1a", 0, 0, 0], ["Pd", "2f", 0, 0.5, 0], ["Pd", "4k", 0.2425, 0.2425, 0.5], ["Au", "1c", 0.5, 0.5, 0]], "relaxed_in": "r²SCAN", "starting_structure": "a calculated one from the Alexandria database"}, "ground_state": {"method": "r²SCAN", "program": "dft", "energy_above_hull_meV_per_atom": 5, "magnetic_order": "none"}, "notes_on_the_results": {"notes": ["The parameters are for atoms at rest. Velocities are for the γ ray of 77.3 keV. The splitting has the sign of eQVzz, for the ground level's tabulated quadrupole moment Q of +547 mb (Stone, IAEA, INDC(NDS)-0833, 2021).", "At Au the isomer shift comes out as +1.70 mm/s.", "By Löwdin's projections in the DFT code, Au's d orbitals hold 9.70 electrons, and dxy + dx²−y² − (dxz + dyz)/2 − dz² is −0.05, with z along the axis of Vzz. These counts move charge from anions to cations, so they compare only between sites with like neighbours, and to about 0.03 electron. A positive imbalance makes Vzz more positive, but uneven p orbitals, which aren't counted, often outweigh it.", "The isomer shift is against a source in Pt, from the density at the nucleus by a straight line that is fitted to the measured shifts of 12 sites. It misses those by nearly a fifth of their range, so the shift isn't given as a value."]}, "run_times": {"this_property": ["r²SCAN single point with electric field gradients (8 atoms, 3,328 k-points): 54 s on 4 vCPUs (Intel Xeon).", "r²SCAN single point with electric field gradients on a coarser k-mesh as a check (8 atoms, 1,536 k-points): 59 s on 4 vCPUs (Intel Xeon).", "r²SCAN single point (8 atoms, 784 k-points): 30 s on 4 vCPUs (AMD EPYC).", "Together these used 9.5 vCPU-minutes."]}}